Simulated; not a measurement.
{"property": "capture of carriers at a defect's level", "host": "rhombohedral LaAlO₃", "formula": "LaAlO3", "space_group": "R-3c", "defect": "Cr on a site of Al", "symbol": "Cr_Al", "level": "(+1/0)", "series": ["Capture at the levels of Cr_Al in rhombohedral LaAlO₃", "Capture at the (+1/0) level of Cr_Al in rhombohedral LaAlO₃, alone and with a neighbouring defect", "Capture at the (+1/0) level of defects on a site of Al in rhombohedral LaAlO₃", "Capture at the (+1/0) level of Cr on a cation's site, in several hosts"], "method": "Every value is calculated by DFT, and not measured, in our plane-wave PAW DFT code. Each is under its method's name: the screened hybrid HSE06; DD-r²SCAN, which is r²SCAN with a share of 1/ε∞ = 0.226 of unscreened exact exchange; the middle-range hybrid HISS; or plain r²SCAN, whose gap is too narrow. The cell has 160 sites, on r²SCAN's lattice, with one mean-value k-point and smooth cutoffs centred on 510 eV (HSE06 and HISS) and 540 eV (DD-r²SCAN and r²SCAN). Each charge's start came from a search of many sites, shapes and spins in r²SCAN and HSE06. HSE06 relaxed those starts. To find two states that a downhill path joins, one charge's structure is then given the other charge and relaxed. Each method relaxed both states at those spins, and followed each along the line through the minima, with closed shells kept unpolarised. Lower electronic states were searched for at both minima's structures, and not at the other points. The points take a looser SCF tolerance than the default, which moved a test's energy by under 0.2 meV. Where the carrier leaves its orbital on the defect, the difference of the two curves is extended as a straight line. Levels have Kumagai and Oba's correction (Phys. Rev. B 89, 195205), and count from that method's own band edges. The ions beyond the cell are added, as a second vibration that a point charge displaces, to the relaxation energies, Huang–Rhys factors, light, barriers and cross-sections. Cross-sections follow Alkauskas, Yan and Van de Walle (Phys. Rev. B 90, 075202), on each method's anharmonic curves. All take HSE06's electron–phonon coupling with the bands within 26 meV of the edge, uncorrected for the cell's charge, and a point charge's Sommerfeld factor at HSE06's harmonic mean mass. That analysis is by our own code. There is no spin–orbit coupling, dispersion term, vibrational entropy or narrowing of the gap by vibrations.", "lab_check": {"result": "This kind missed most of the marks that were set before it was compared with measurements. Only its levels passed. The figures are HSE06's, mostly for Si, Ge and GaN, and no gate oxide or silicon nitride was checked.", "levels": "Passed in HSE06 and DD-r²SCAN, and missed in the other two. 55 of 57 were found, and missed by 0.13 eV on average (10% of the gap), and by up to 0.67. DD-r²SCAN's missed by 0.13, HISS's by 0.18 and r²SCAN's by 0.28. Differences within a host missed by 0.14 eV, which is 90% of their mean size, though those over 0.2 eV had the right sign in 93% of pairs. The only three in oxides (Ga₂O₃ and ZnO) were all about 0.4 eV too shallow (34 to 71% of their depth). HSE06's gaps of GaN and AlN are 8% too narrow, and the other hybrids' 5 to 16% too wide. Oxides' gaps may be further off.", "relaxation_energies": "Missed. 20 were too large by 0.17 eV on average (53% of the measured mean), as an offset and not a factor, and the other hybrids' were larger still. In GaN about 0.07 eV of that comes from how the measured ones are defined. Changes within a host were good to 28%, and those over 0.1 eV had the right sign in 96% of pairs. Ten phonon energies were 37% too low, largely as they leave out the ions beyond the cell.", "light": "Missed. All 16 energies were too low, by 0.45 eV on average (17%; DD-r²SCAN's missed by 12% and HISS's by 11%) and by up to 1.3 in ZnO, though changes over 0.2 eV within a host all had the right sign. Ten widths in GaN were within 11% on average, but their order was unreliable.", "cross_sections": "Missed badly. 30 of 44 got a value. The 16 that release under three times their relaxation energy were off by a median factor of 10, and by up to 10⁵. The other 14 were off by a median factor of about 6,000, and by up to 10¹⁰ or more, nearly all too low, as were all 7 at attractive centres.", "barriers": "Missed. The cross-sections' own had a value for only 11, which missed by 0.02 eV on average, or as much as their size. Of the 16 classical barriers on the curves, 8 were under 0.1 eV, and the rest were 0.12 to 2.3 eV. So a high barrier or a small cross-section here doesn't show that the real capture is slow."}, "known_error": "A random sample, of 69 levels of 25 defects, was repeated in HSE06 in a cell about twice as large, at one k-point. In gaps over 2 eV the levels moved by 0.3% of the gap on average, the relaxation energies by 1.5% of their mean and the barriers by 5% of theirs. In narrower gaps those were 1.3%, 7% and 27%, the last mostly in a few cases. Cross-sections typically moved under twofold, but at worst by over 10⁵ (in Ge). By the later, fuller set of those repeats, about one in nine distances between the minima, and one in seven Huang–Rhys factors, moved by 10% or more. Searching 26 crossings in all coordinates changed their barriers by about 20% of their mean, and lowered 5 by over 0.1 eV. In a small cell, VASP's HSE06 repeated 172 sums of the two relaxation energies to 0.3% of their mean in the wider gaps, and to 0.5% in the narrower. In one more it ended in another electronic state, and was 55% higher. A barrier that rests on an extended curve is rough. Searching 47 defects again, with three times the random moves, found a state that was over 0.1 eV lower at 5 of their 154 stable charges (3%), all in oxides.", "definitions": "Q is the mass-weighted distance along the straight line from the higher charge's minimum (x = 0) to the lower's (x = 1). A charge's relaxation energy is its energy at the other's structure above its own minimum. Its phonon energy is from the cell's curvature along Q about that minimum, and its Huang–Rhys factor counts the phonons in its relaxation. A barrier on the curves is the least classical energy at which the two states meet, with the carrier at its band's edge. Tunnelling or a crossing off the line can make a real activation energy far lower, and a repulsive centre's field adds to it. Marcus's is (released − λ)²/4λ, for the mean relaxation energy λ, where the two are within twofold. A capture is inverted if it releases more than the final charge's relaxation energy. Light's energies are vertical ones, between the level and that band's edge. They're given where they lie in the gap and both charges keep the carrier on the defect, and don't show that it glows. A width is at half height, for a Gaussian. It takes one vibration along the line for all those in the cell, and so is narrower than they would give wherever soft and stiff ones both take part. A cross-section is for direct capture by many phonons alone, into one final structure, and is the coefficient over √(3kT/m), with the density-of-states mass. It leaves out capture through excited or hydrogen-like states, other vibrations, Auger capture and light, so a real one can be far larger. The carrier is taken to be in its band, though many oxides trap holes by themselves. A host's atom between the sites, with an empty site beside it, has sometimes just swung aside by about 1 Å, with its bonds whole. A small v is a vacancy.", "notes_with_values_in_HSE06_unless_they_name_another_method": ["Some of these results are doubtful; see the notes after them."], "band_gap_eV": {"HSE06": 5.47, "DD-r²SCAN": 6.24, "HISS": 6.16, "r²SCAN": 4.39}, "level_above_valence_band_eV": {"HSE06": 1.42, "DD-r²SCAN": 1.6, "HISS": 1.58, "r²SCAN": 1.07}, "distance_between_the_minima_u½Å": {"HSE06": 1.7, "DD-r²SCAN": 1.57, "HISS": 1.61, "r²SCAN": 1.61}, "longest_move_of_an_atom_Å": {"HSE06": 0.09, "DD-r²SCAN": 0.09, "HISS": 0.09, "r²SCAN": 0.08}, "part_of_each_relaxation_energy_from_ions_beyond_the_cell_eV": 0.33, "states": [{"charge": 1, "net_spin_μB": 2, "structure_in_HSE06": "One Cr lies on a 6-fold site of Al, with 6 O at 1.88 to 1.93 Å.", "relaxation_energy_eV": {"HSE06": 0.94, "DD-r²SCAN": 0.99, "HISS": 1.05, "r²SCAN": 0.83}, "phonon_energy_meV": {"HSE06": 44, "DD-r²SCAN": 49, "HISS": 50, "r²SCAN": 42}, "Huang_Rhys_factor": {"HSE06": 18.0, "DD-r²SCAN": 18.0, "HISS": 19.0, "r²SCAN": 16.0}}, {"charge": 0, "net_spin_μB": 3, "structure_in_HSE06": "One Cr lies on a 6-fold site of Al, with 6 O at 1.95 Å.", "relaxation_energy_eV": {"HSE06": 1.01, "DD-r²SCAN": 1.05, "HISS": 1.11, "r²SCAN": 0.9}, "phonon_energy_meV": {"HSE06": 44, "DD-r²SCAN": 49, "HISS": 50, "r²SCAN": 43}, "Huang_Rhys_factor": {"HSE06": 20.0, "DD-r²SCAN": 19.0, "HISS": 20.0, "r²SCAN": 17.0}}], "electron_capture": {"reaction": "Cr_Al(+1) + e⁻ → Cr_Al(0)", "centre": "attractive", "energy_released_eV": {"HSE06": 4.04, "DD-r²SCAN": 4.64, "HISS": 4.58, "r²SCAN": 3.32}, "barrier_on_the_curves_eV": {"DD-r²SCAN": "over 2.5", "HISS": "over 2.5"}, "Marcus's_barrier_eV": {"HSE06": 2.43, "DD-r²SCAN": "over 2.5", "HISS": "over 2.5", "r²SCAN": 1.76}, "emitted_light_eV": {"HSE06": 3.04, "DD-r²SCAN": 3.59, "HISS": 3.47, "r²SCAN": 2.43}, "its_width_at_0_K_eV": {"HSE06": 0.56, "DD-r²SCAN": 0.59, "HISS": 0.6, "r²SCAN": 0.53}, "absorbed_light_that_frees_the_carrier_eV": {"HSE06": 4.98, "DD-r²SCAN": 5.63, "HISS": 5.63, "r²SCAN": 4.15}, "doubts_on_the_cross_section": "In HSE06 the capture releases over three times its relaxation energy, where one vibration gives far too little, and other routes usually take over. The coupling is that of one of several orbitals of nearly the same energy, so the carrier's own may differ. An attractive centre often captures much faster through its hydrogen-like states.", "direct_multiphonon_cross_section_at_300_K_cm²": {"HSE06": "under 1e-24", "DD-r²SCAN": "under 1e-24", "HISS": "under 1e-24", "r²SCAN": "under 1e-24"}, "in_HSE06": {"coupling_eV_per_u½Å": 0.0061, "coupling_taken_at": "Cr_Al(0)", "Sommerfeld_factor_at_300_K": 4.6}}, "hole_capture": {"reaction": "Cr_Al(0) + h⁺ → Cr_Al(+1)", "centre": "neutral", "energy_released_eV": {"HSE06": 1.42, "DD-r²SCAN": 1.6, "HISS": 1.58, "r²SCAN": 1.07}, "barrier_rests_on_an_extended_curve_in": "DD-r²SCAN, HISS and r²SCAN", "barrier_on_the_curves_eV": {"HSE06": 0.07, "DD-r²SCAN": 0.08, "HISS": 0.06, "r²SCAN": 0.01}, "Marcus's_barrier_eV": {"HSE06": 0.05, "DD-r²SCAN": 0.08, "HISS": 0.06, "r²SCAN": 0.01}, "emitted_light_eV": {"HSE06": 0.48, "DD-r²SCAN": 0.61, "HISS": 0.53, "r²SCAN": 0.24}, "absorbed_light_that_frees_the_carrier_eV": {"HSE06": 2.43, "DD-r²SCAN": 2.65, "HISS": 2.69, "r²SCAN": 1.96}, "doubts_on_the_cross_section": "With the coupling at Cr_Al(0) instead, HSE06 gives 7.3e-18 cm².", "direct_multiphonon_cross_section_at_300_K_cm²": {"HSE06": 2e-16, "DD-r²SCAN": 1.2e-16, "HISS": 2.2e-16, "r²SCAN": 6.5e-16}, "its_range_among_the_hybrids_in_decades": 0.3, "in_HSE06": {"coupling_eV_per_u½Å": 0.009, "coupling_taken_at": "Cr_Al(+1)", "Sommerfeld_factor_at_300_K": 1.0, "coefficient_at_300_K_cm³_per_s": 1.4e-09, "cross_section_cm²": {"150 K": 2.2e-16, "450 K": 2.1e-16}, "its_activation_energy_near_300_K_eV": 0.0}}, "agreement_between_methods": {"the_level_lies": {"in the gap's lower half": "HSE06, DD-r²SCAN, HISS and r²SCAN"}, "the_lower_barrier_on_the_curves_is": {"the hole's": "HSE06, DD-r²SCAN, HISS and r²SCAN"}, "the_electron's_capture_is": {"inverted": "HSE06, DD-r²SCAN, HISS and r²SCAN"}, "the_hole's_capture_is": {"inverted": "HSE06, DD-r²SCAN, HISS and r²SCAN"}, "range_of_λ_among_the_hybrids_as_percent_of_its_mean": 11}, "atoms_in_HSE06": {"orbital_that_takes_the_carrier": "By Löwdin's projections at x = 0.5 and one k-point, which can make like atoms differ, it has 72% on Cr1 (mostly d), and 1% on the half of the atoms that is furthest from the defect.", "bonds_and_near_distances_that_change_most_Å_from_+1_to_0": ["O1–Cr1 1.877 → 1.955", "O2–Cr1 1.877 → 1.955", "O4–Cr1 1.877 → 1.955", "O3–Cr1 1.877 → 1.955", "O2–Al1 1.959 → 1.882", "Al2–O1 1.959 → 1.883"], "columns": "atom | place at x = 0, in Å from the defect's middle | move to x = 1, in Å | moments at x = 0 and 1, in μB | Bader charges likewise", "nearest_atoms": ["Cr1 | 0.00 0.00 0.00 | 0.00 0.00 0.00 | 1.82 2.64 | 2.14 1.88", "O1 | -1.24 -0.94 1.05 | -0.02 -0.05 0.07 | 0.01 0.04 | -1.40 -1.48", "O2 | 1.40 -0.58 1.10 | 0.09 -0.02 0.01 | 0.01 0.04 | -1.40 -1.48", "O3 | -1.40 0.58 -1.10 | -0.09 0.02 -0.01 | 0.01 0.04 | -1.40 -1.48", "O4 | 1.24 0.94 -1.05 | 0.02 0.05 -0.07 | 0.01 0.04 | -1.40 -1.48", "O5 | 0.23 -1.56 -1.10 | -0.01 -0.02 -0.01 | 0.05 0.04 | -1.44 -1.48", "O6 | -0.23 1.57 1.10 | 0.01 0.02 0.01 | 0.05 0.04 | -1.44 -1.48", "Al1 | 2.70 -1.56 2.20 | 0.00 0.01 0.00 | 0.00 0.00 | 2.59 2.59", "Al2 | -2.70 -1.56 2.20 | 0.01 0.00 0.00 | 0.00 0.00 | 2.59 2.59"]}, "curves_in_HSE06": {"columns": "x | Q in u½Å | the cell's energy in eV above its own minimum, of Cr_Al(+1) | of Cr_Al(0). Brackets mark a point that the curve leaves out, as one charge's electrons are changing their state there or before it, and a dash one that wasn't obtained.", "points": ["-1.91 | -3.25 | 2.610 | 5.927", "-1.42 | -2.41 | 1.408 | 4.052", "-0.94 | -1.60 | 0.606 | 2.585", "-0.46 | -0.79 | 0.145 | 1.463", "0.00 | 0.00 | 0.000 | 0.678", "0.25 | 0.43 | 0.041 | 0.381", "0.50 | 0.85 | 0.160 | 0.169", "0.75 | 1.28 | 0.350 | 0.042", "1.00 | 1.70 | 0.612 | 0.000", "1.46 | 2.47 | 1.273 | 0.139", "1.94 | 3.31 | (2.010) | 0.600", "2.44 | 4.15 | – | 1.401", "2.96 | 5.04 | – | 2.602"]}, "host_crystal": {"primitive_cell_Å": ["-2.6844 1.5498 4.3704", "-2.6844 -1.5498 -4.3704", "0.0000 -3.0997 4.3704"], "supercell_matrix": [[-1, 1, -1], [-1, 1, 3], [3, 1, -1]], "nearest_image_Å": 13.1, "means_over_directions_in_r²SCAN": {"optical_permittivity": 4.42, "static_permittivity": 27.1, "mean_longitudinal_optical_phonon_meV": 78}, "masses_of_one_band_and_valley_in_HSE06": {"electron": {"density_of_states": 0.57, "harmonic_mean": 0.56}, "hole": {"density_of_states": 2.6, "harmonic_mean": 1.6}}}, "notes_on_the_results": {"notes_with_values_in_HSE06_unless_they_name_another_method": ["In DD-r²SCAN, HISS and r²SCAN the carrier changes its orbital on the defect between the minima. The curves keep to one orbital, so barriers beyond that change are less sure."]}, "run_times": ["HSE06 relaxation and search for lower electronic states in our DFT code, 3 runs (160 atoms): 33 to 70 s each on one H100.", "HSE06 in our DFT code: both charges' relaxations, the points of both curves, and the searches for lower electronic states (160 atoms): 308 s on one H100.", "HSE06 relaxation of the perfect supercell, and band edges in the primitive cell, in our DFT code (160 atoms): 13 s on one H100.", "HSE06 electron–phonon couplings with the band edges in our DFT code (160 atoms): 213 s on one H100.", "DD-r²SCAN in our DFT code: both charges' relaxations, the points of both curves, and the searches for lower electronic states (160 atoms): 336 s on one H100.", "DD-r²SCAN relaxation of the perfect supercell, and band edges in the primitive cell, in our DFT code (160 atoms): 14 s on one H100.", "HISS in our DFT code: both charges' relaxations, the points of both curves, and the searches for lower electronic states (160 atoms): 358 s on one H100.", "HISS relaxation of the perfect supercell, and band edges in the primitive cell, in our DFT code (160 atoms): 25 s on one H100.", "r²SCAN in our DFT code: both charges' relaxations, the points of both curves, and the searches for lower electronic states (160 atoms): 1,731 s on 32 vCPUs (AMD EPYC 9755).", "r²SCAN relaxation of the perfect supercell, and band edges in the primitive cell, in our DFT code (160 atoms): 40 s on 32 vCPUs (Intel Xeon)."]}